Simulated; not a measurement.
{"formula": "TiTa6C3S6", "space_group": "C2/m", "property": "electric field gradients and quadrupole couplings", "method": {"name": "r²SCAN", "program": "dft", "known_error": "In our tests on 74 crystals, none a known magnet or with a U, 83 quadrupole couplings lay typically 10% from the measured ones, but small ones can be far off, and in four salts with nearly degenerate d orbitals Fe's Mössbauer splittings were mostly 1.6 to 3 times too large."}, "notes": ["The gradients are for atoms at rest. Vzz is the tensor's principal value of largest size. A coupling is the size of eQVzz/h, for the isotope's tabulated quadrupole moment Q (Stone, IAEA, INDC(NDS)-0833, 2021). A site's number counts its element's sites in the structure's order.", "Spin–orbit coupling is left out, which can move the gradients at and beside Ta. In our tests it moved some heavy elements' by next to nothing, and Bi's in Bi₂Se₃ by over half.", "The gradients are those of the magnetic state, whose order, uneven filling of the orbitals or slight distortion can give a site a gradient or an asymmetry that the structure's symmetry forbids. Where it makes a site's atoms differ, the largest is given. An NQR line leaves out the hyperfine field of that order, which would split it.", "The remaining notes are on the crystal's structure and ground state.", "r²SCAN can give a metal moments that are too large, or that the real one lacks, and can choose the wrong order."], "caution": "Some of these results are doubtful; see the notes after them.", "structure": {"cell": {"a": 5.739, "b": 9.934, "c": 8.924, "beta": 102.4}, "sites": [["Ti", "2a", 0, 0, 0], ["Ta", "4i", 0.1237, 0, 0.3729], ["Ta", "8j", 0.1234, 0.3336, 0.3696], ["C", "2d", 0, 0.5, 0.5], ["C", "4h", 0, 0.1684, 0.5], ["S", "4i", 0.2737, 0, 0.8202], ["S", "8j", 0.2269, 0.1667, 0.1809]], "relaxed_in": "r²SCAN", "starting_structure": "a calculated one from the Materials Project"}, "values": {"sites": {"Ti": {"Vzz_1e21_V_per_m2": 1.43, "asymmetry": 0.13, "Vzz_axis": "at 49° to its shortest bond (to S)", "isotope": "49Ti", "quadrupole_coupling_size_MHz": 8.54, "highest_NQR_line_MHz": 1.83}, "Ta1": {"Vzz_1e21_V_per_m2": -4.7, "asymmetry": 0.09, "isotope": "181Ta", "quadrupole_coupling_size_MHz": 360, "highest_NQR_line_MHz": 77.1}, "Ta2": {"Vzz_1e21_V_per_m2": -4.47, "asymmetry": 0.11, "isotope": "181Ta", "quadrupole_coupling_size_MHz": 343, "highest_NQR_line_MHz": 73.3}, "C1": {"Vzz_1e21_V_per_m2": 0.33, "asymmetry": 0.52}, "C2": {"Vzz_1e21_V_per_m2": 0.32, "asymmetry": 0.29}, "S1": {"Vzz_1e21_V_per_m2": -1.46, "asymmetry": 0.68, "isotope": "33S", "quadrupole_coupling_size_MHz": 2.44, "highest_NQR_line_MHz": 1.31}, "S2": {"Vzz_1e21_V_per_m2": -1.39, "asymmetry": 0.78, "isotope": "33S", "quadrupole_coupling_size_MHz": 2.33, "highest_NQR_line_MHz": 1.28}}}, "ground_state": {"method": "r²SCAN", "program": "dft", "energy_above_hull_meV_per_atom": 17, "magnetic_order": "ferromagnetic", "kind_of_order_is_decided_in_this_method": false}, "notes_on_the_results": {"notes": ["At Ti, a coarser mesh of k-points changes the gradient by 9%.", "At Ta1, Ta2, C1, C2, S1 and S2, a coarser mesh of k-points may change the gradient by up to a quarter, or by 0.04 × 10²¹ V/m² where it is small.", "The remaining notes are on the crystal's structure and ground state.", "The magnetic order is undecided, since the lowest states are too close to rank with confidence."]}, "run_times": {"this_property": ["r²SCAN single point with electric field gradients, 2 runs (16 atoms, spin-polarised): 76 s (375 k-points) and 2.4 min (847 k-points) on 16 vCPUs (AMD EPYC)."]}}